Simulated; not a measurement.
{"material": "amorphous Al₅₃Ge₃₆Sr₁₁ oxide", "nominal_atomic_percent": {"Al": 20.19, "Ge": 13.71, "O": 61.9, "Sr": 4.19}, "how_its_cells_were_made": "The learned potential PET-MAD-S 1.6 cooled 6 melts of about 99 atoms (starting temperature 3300 to 3700 K) at 72 to 81 K/ps, with its pressure corrected to DFT's, to 45% of their starting temperature, and then to 300 K in a few ps. VASP, in r²SCAN+rVV10 without spin, then relaxed each glass's atoms and volume at 0 K. Springs kept the hot anions from pairing. So fast a quench leaves more disorder than a real glass has, and the composition may really crystallise or unmix.", "cell": "Number 4 of 6. One cell's values scatter about the glass's.", "atoms_in_the_cell": {"Al": 20, "Ge": 13, "O": 61, "Sr": 5}, "structure": {"method": "A learned potential's quench, last relaxed in r²SCAN+rVV10 by our DFT code.", "cubic_cell_side_angstrom": 10.792, "positions_angstrom": {"Al": [[7.45, 3.47, 6.3], [4.12, 6.41, 2.51], [3.94, 10.45, 5.74], [7.73, 4.68, 1.38], [9.3, 10.44, 7.54], [3.76, 3.88, 3.2], [2.58, 1.97, 1.8], [10.71, 3.7, 0.85], [4.41, 0.22, 10.49], [6.58, 9.6, 6.43], [6.7, 1.17, 8.25], [7.58, 7.18, 10.54], [9.88, 2.6, 8.48], [10.75, 0.95, 2.79], [9.72, 9.6, 0.81], [1.89, 1.51, 7.2], [3.48, 7.55, 5.15], [1.33, 9.18, 6.33], [4.66, 2.6, 6.09], [10.0, 2.18, 5.8]], "Ge": [[10.14, 9.7, 4.42], [8.04, 6.67, 7.32], [5.85, 5.57, 4.99], [2.06, 2.37, 9.84], [1.63, 3.61, 4.82], [7.38, 8.42, 3.85], [10.54, 6.58, 0.62], [2.74, 5.23, 10.76], [8.98, 3.32, 3.59], [10.34, 7.95, 8.55], [5.75, 8.87, 1.17], [8.4, 1.88, 10.79], [1.69, 9.92, 9.61]], "O": [[6.33, 8.44, 10.38], [7.42, 2.93, 0.97], [7.45, 5.37, 6.27], [0.93, 2.99, 8.51], [6.88, 6.02, 0.81], [6.24, 2.48, 7.2], [10.2, 1.14, 7.4], [2.88, 6.85, 3.65], [0.96, 8.99, 4.51], [4.99, 5.17, 3.42], [1.39, 5.09, 5.65], [10.12, 0.74, 4.48], [1.01, 5.1, 0.44], [3.38, 2.42, 7.34], [9.11, 7.9, 0.47], [9.09, 8.24, 4.2], [7.17, 8.99, 2.2], [6.91, 9.84, 4.72], [3.55, 5.09, 1.5], [1.26, 2.56, 0.65], [5.94, 3.81, 5.3], [9.8, 2.92, 10.3], [8.75, 0.3, 0.58], [3.2, 1.37, 0.14], [4.63, 6.4, 5.99], [4.46, 7.87, 1.68], [3.87, 9.17, 4.55], [9.79, 7.01, 7.14], [7.6, 10.78, 7.23], [4.97, 9.81, 7.0], [7.88, 4.53, 3.13], [10.13, 10.07, 2.52], [10.22, 9.57, 6.29], [9.12, 3.34, 7.05], [7.03, 8.01, 6.92], [3.46, 3.54, 4.98], [9.92, 2.49, 2.24], [3.37, 9.6, 9.96], [0.61, 9.75, 0.15], [1.7, 0.77, 8.92], [4.17, 2.4, 2.41], [8.18, 1.76, 9.05], [6.57, 6.94, 4.07], [5.04, 10.47, 1.27], [3.12, 3.8, 9.79], [1.05, 2.24, 5.8], [10.35, 3.69, 4.58], [0.08, 6.76, 9.67], [1.66, 0.76, 2.63], [8.19, 2.38, 4.89], [2.29, 10.69, 6.44], [2.35, 7.74, 6.46], [4.74, 1.09, 5.18], [0.57, 7.36, 1.89], [3.14, 6.46, 9.65], [9.31, 9.31, 8.89], [1.9, 3.58, 3.04], [1.06, 8.94, 8.25], [9.52, 5.09, 1.1], [7.84, 6.39, 9.01], [5.67, 0.63, 9.46]], "Sr": [[0.33, 6.55, 4.19], [6.04, 1.07, 3.18], [2.3, 9.13, 2.42], [4.65, 7.96, 8.51], [2.67, 5.02, 7.56]]}}, "density": {"method": "The volume that VASP's r²SCAN+rVV10 gave after the learned potential's quench.", "known_error": "It was 4% from the measured density (root mean square) in 45 oxide glasses and dense films.", "g_per_cm3": 3.83}, "thermal_conductivity": {"method": "Calculated by the harmonic theory of Allen and Feldman, in r²SCAN+rVV10 without spin, by our plane-wave PAW DFT code. That relaxed the cell's atoms again at its volume, to 0.003 eV/Å, and found its force constants by perturbation theory, at 500 eV and Γ. They were interpolated to 4×4×4 wavevectors, with the long-ranged forces of the Born charges. A mode's diffusivity sums its couplings to the others by the heat flux, and we gave that sum's delta function a Gaussian's standard deviation of 1.3 meV, which is four spacings of the lower half of the modes. The modes have Bose–Einstein statistics, and the structure is frozen at every temperature. Anharmonicity, the long free paths of sound waves, any electrons' heat and a film's interfaces are left out.", "known_error": "It usually reads low, and it failed its check on films. For about 55 bulk oxide glasses at room temperature, it gave a median 0.8 of the measured value, and 0.65 to 1.1 for eight in ten. About a quarter of those were measured as diffusivities, which we multiplied by our own heat capacities. For 19 oxide and nitride films the median was 0.8 too, but that range was 0.5 to 1.6, and it predicted the changes between one laboratory's films no better than assuming none. In–Zn and In–Ga–Zn oxides read 0.45 to 0.75, and no oxide of Hf or Zr could be checked. Other temperatures are nearly unchecked, and the cold values can be much lower still, as Si₃N₄'s was at 100 K.", "at_300_k_w_per_m_k": 0.866, "along_x_y_and_z_at_300_k_w_per_m_k": [0.837, 0.849, 0.911], "by_temperature_w_per_m_k": {"100 K": 0.422, "150 K": 0.595, "200 K": 0.716, "250 K": 0.803, "300 K": 0.866, "400 K": 0.948, "500 K": 0.996, "600 K": 1.02}}, "dielectric_response": {"method": "Perturbation theory in r²SCAN+rVV10 by our DFT code, on a shifted 2×2×2 mesh, with the ions' part from the harmonic modes at Γ. One soft mode can dominate that part in a cell.", "known_error": "These weren't themselves checked against measurements. In 356 oxide cells both constants were a median 2% above those of a method in VASP, whose static constant erred by about 25% against measured oxides. That one was 1.6 to 1.8 times too high for five of nine films with much La or Zr, and only 0.4 to 0.6 of the four highest measured constants, those of Nb₂O₅, SrTa₂O₆, LaLuO₃ and a bismuth borate.", "electronic_dielectric_constant": 2.91, "static_dielectric_constant": 9.61, "mean_born_charges_e": {"Al": 2.75, "Ge": 3.32, "O": -1.82, "Sr": 2.52}}, "run_times": ["r²SCAN+rVV10 relaxation, perturbation theory with a field and Allen–Feldman sums in our DFT code (99 atoms): 464 s on 16 vCPUs (AMD EPYC)."]}